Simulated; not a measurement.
{"formula": "W11MoO36", "space_group": "Pmmm", "property": "electronic permittivity and Born charges", "method": {"name": "HSE06 perturbation theory, with the ions held, on the structure from r²SCAN", "program": "dft", "known_error": "In our tests of HSE06 on 19 crystals without moments, the electronic permittivity was typically 2% from the measured one, and at worst 35% too low."}, "notes": ["Those differ slightly, which adds to the error of any difference between the runs, and can by itself fail a check.", "The indices and the reflectance, at normal incidence, hold well below the gap and above the vibrations, and the polarisability is by Clausius and Mossotti's relation. A single permittivity is a mean over directions, and the single index and the reflectance follow from the mean electronic permittivity. The principal indices are listed lowest first, and the birefringence is their spread.", "Tensors have x along a and y in the plane of a and b, and a Born tensor is that of the atom at its site's listed position, with a row for each direction of the field. An element's sites are numbered in the structure's order.", "The values leave out spin–orbit coupling."], "caution": "Some of these results are doubtful; see the notes after them.", "structure": {"cell": {"a": 3.796, "b": 7.382, "c": 25.565}, "sites": [["W", "1a", 0, 0, 0], ["W", "2r", 0, 0.5, 0.2501], ["W", "4u", 0, 0.2501, 0.3751], ["W", "4u", 0, 0.25, 0.125], ["Mo", "1c", 0, 0, 0.5], ["O", "1b", 0.5, 0, 0], ["O", "1d", 0.5, 0, 0.5], ["O", "2q", 0, 0, 0.1429], ["O", "2q", 0, 0, 0.3572], ["O", "2r", 0, 0.5, 0.1071], ["O", "2r", 0, 0.5, 0.3931], ["O", "2t", 0.5, 0.5, 0.2501], ["O", "4u", 0, 0.1779, 0.4464], ["O", "4u", 0, 0.1787, 0.0536], ["O", "4u", 0, 0.3214, 0.1965], ["O", "4u", 0, 0.3212, 0.3036], ["O", "4v", 0.5, 0.2501, 0.3752], ["O", "4v", 0.5, 0.25, 0.125]], "relaxed_in": "r²SCAN", "starting_structure": "a calculated one from the Materials Project"}, "values": {"electronic_permittivity": 6.09, "refractive_index": 2.47, "principal_refractive_indices": [2.414, 2.436, 2.549], "birefringence": 0.135, "reflectance_below_the_gap": 0.179, "electronic_polarisability_Å3_per_formula_unit": 108, "electronic_permittivity_tensor": [[6.5, 0, 0], [0, 5.83, 0], [0, 0, 5.94]], "born_charges_e": [{"site": "W1", "mean": 11.86, "tensor": [[12.51, 0, 0], [0, 8.38, 0], [0, 0, 14.69]]}, {"site": "W2", "mean": 11.88, "tensor": [[12.52, 0, 0], [0, 8.47, 0], [0, 0, 14.66]]}, {"site": "W3", "mean": 11.78, "tensor": [[12.54, 0, 0], [0, 12.82, -2.86], [0, -2.66, 9.98]]}, {"site": "W4", "mean": 11.8, "tensor": [[12.5, 0, 0], [0, 12.75, 2.53], [0, 2.61, 10.16]]}, {"site": "Mo", "mean": 12.15, "tensor": [[14.67, 0, 0], [0, 8.46, 0], [0, 0, 13.34]]}, {"site": "O1", "mean": -4.12, "tensor": [[-9.24, 0, 0], [0, -1.16, 0], [0, 0, -1.94]]}, {"site": "O2", "mean": -4.54, "tensor": [[-10.88, 0, 0], [0, -1.1, 0], [0, 0, -1.65]]}, {"site": "O3", "mean": -3.82, "tensor": [[-1.63, 0, 0], [0, -8.47, 0], [0, 0, -1.35]]}, {"site": "O4", "mean": -3.76, "tensor": [[-1.63, 0, 0], [0, -8.29, 0], [0, 0, -1.35]]}, {"site": "O5", "mean": -3.81, "tensor": [[-1.63, 0, 0], [0, -8.46, 0], [0, 0, -1.35]]}, {"site": "O6", "mean": -3.85, "tensor": [[-1.63, 0, 0], [0, -8.62, 0], [0, 0, -1.31]]}, {"site": "O7", "mean": -4.13, "tensor": [[-9.26, 0, 0], [0, -1.18, 0], [0, 0, -1.94]]}, {"site": "O8", "mean": -3.82, "tensor": [[-1.74, 0, 0], [0, -3.19, 3.33], [0, 3.08, -6.52]]}, {"site": "O9", "mean": -3.88, "tensor": [[-1.63, 0, 0], [0, -3.1, -3.1], [0, -3.21, -6.9]]}, {"site": "O10", "mean": -3.88, "tensor": [[-1.63, 0, 0], [0, -3.1, -3.11], [0, -3.2, -6.9]]}, {"site": "O11", "mean": -3.88, "tensor": [[-1.65, 0, 0], [0, -3.14, 3.18], [0, 3.2, -6.85]]}, {"site": "O12", "mean": -4.13, "tensor": [[-9.29, 0, 0], [0, -1.71, 0.36], [0, 0.33, -1.38]]}, {"site": "O13", "mean": -4.11, "tensor": [[-9.24, 0, 0], [0, -1.7, -0.31], [0, -0.32, -1.39]]}]}, "ground_state": {"method": "r²SCAN", "program": "dft", "energy_above_hull_meV_per_atom": 53, "magnetic_order": "none"}, "notes_on_the_results": {"notes": ["The field's k-mesh was a little too coarse. So HSE06's response is corrected by two thirds of the change that r²SCAN shows from that mesh to a converged one, since HSE06's electronic permittivity changed by about that share in our tests. Uncorrected, the mean electronic permittivity is 6.00.", "Where the gap without exact exchange is narrow or closed, as it is here, HSE06's electronic permittivity can be far off.", "The structure's stability wasn't tested in HSE06. In r²SCAN a vibration at Γ is imaginary, at 404i cm⁻¹.", "The remaining notes are on the crystal's structure and ground state.", "At its size, the gap in r²SCAN is typically 20 to 40% too narrow, by our tests, and can be under half the real one."]}, "run_times": {"this_property": ["HSE06 single point (48 atoms, 15 k-points): 43 s on 16 vCPUs (AMD EPYC).", "HSE06 DFPT permittivity and Born charges with their ground state (48 atoms, 15 k-points): 77 min on 32 vCPUs (Intel Xeon).", "r²SCAN DFPT permittivity and Born charges with their ground state (48 atoms, 15 k-points): 4.3 min on 16 vCPUs (AMD EPYC).", "r²SCAN DFPT permittivity and Born charges with their ground state (48 atoms, 24 k-points, 100-point k-mesh for the density and further k-points of its own for the field's response): 11 min on 16 vCPUs (AMD EPYC).", "Together these used 45 vCPU-hours."]}}